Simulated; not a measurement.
{"material": "amorphous Si₇₇Al₂₃ oxynitride with 28% N", "family": "silicate glasses and oxynitrides", "design": {"base": "Si", "second": "Al", "second_percent": 23, "third": null, "third_percent": 0, "fourth": null, "fourth_percent": 0, "nitrogen": 28}, "nominal_atomic_percent": {"Al": 8.67, "N": 17.45, "O": 44.87, "Si": 29.02}, "method": "One cell of this glass, which learned potentials quenched from the melt and DFT then relaxed. One cell's values scatter about the glass's. Springs kept the hot anions from pairing. So fast a quench leaves more disorder than a real glass has, and the composition may really crystallise or unmix. VASP then calculated the cells in r²SCAN+rVV10 at one k-point, without spin. A cell counts as relaxed if no force is over 0.15 eV/Å. A learned potential proposes how the ions follow a strain or a field, and directions in which it slides are pinned. That can leave one cell's modulus a fifth too high. The moduli are Voigt's averages, an upper bound. Neighbours are counted within 1.32 times the cation's usual distance to its three nearest anions, and their means are over the cations. The mean bond length averages each kind of bond's median. The formation energy is from the elements' crystals and molecules, whose runs had their own cutoff and k-meshes, with no correction. The electrons' responses are plain r²SCAN's. The spectrum is of independent electrons on a finer mesh, with the empty bands raised by HSE06's shift. Tauc's line is fitted where α is 30,000 to 200,000 per cm, and no gap is given where it ends well below the cells' lowest transitions. The index is at 633 nm, from ε∞ in a finite field, with that spectrum's dispersion.", "check_against_measurements": {"summary": "Against measurements on dense films and bulk glasses of oxides and oxynitrides, this method's mean error, and its root-mean-square error in a change, were: density 1% low and 5% (45 cases); Young's modulus 18% low and 21% (29 cases); index 1% high and 3% (34 cases); dielectric constant κ 3% low and 37% (76 cases); Tauc gap 13% low and 23% (31 cases, and 1 with no value). Over amorphous materials of all sorts, they were 1% high and 2% for 50 bond lengths, and 1% high and 13% for 53 coordination numbers. No formation energy or thermal conductivity was compared.", "properties": {"density": {"bar": "met", "least_change_taken_as_resolved": "12%"}, "Young's modulus": {"bar": "missed, with an error in a change of 21% (23% among films), against a bar of 11% and 64% for predicting no change", "least_change_taken_as_resolved": "26%"}, "refractive index": {"bar": "missed, with an error in a change of 4.1% among films, against a bar of 3.5% and 19% for predicting no change", "least_change_taken_as_resolved": "7%"}, "dielectric constant κ": {"bar": "missed, with an error in a change of 37% (45% among films), against a bar of 15% and 90% for predicting no change", "least_change_taken_as_resolved": "57%"}, "Tauc gap": {"bar": "missed, with an error in a change of 23%, against a bar of 9% and 39% for predicting no change", "least_change_taken_as_resolved": "26%"}, "mean bond length": {"bar": "missed, with an error in a change of 2.7% among films, against a bar of 2% and 22% for predicting no change", "least_change_taken_as_resolved": "4%"}, "mean coordination number": {"bar": "missed, with an error in a change of 13% (15% among films), against a bar of 10% and 69% for predicting no change", "least_change_taken_as_resolved": "17%"}}}, "atoms_in_the_cell": {"Al": 8, "N": 18, "O": 45, "Si": 30}, "density_g_per_cm3": 2.651, "youngs_modulus_gpa": 138.948, "mean_coordination": 4.026, "mean_bond_length_angstrom": 1.697, "formation_energy_ev_per_atom": -2.412, "bulk_modulus_gpa": 89.164, "shear_modulus_gpa": 56.015, "failures": [], "structure_from_the_learned_potential": {"cubic_cell_side_angstrom": 10.836, "positions_angstrom": {"Al": [[5.562, 10.58, 1.647], [0.378, 7.834, 9.744], [2.977, 3.194, 0.664], [10.519, 9.08, 7.334], [9.358, 6.192, 8.263], [8.67, 6.171, 5.44], [2.606, 8.625, 3.781], [9.729, 2.017, 9.538]], "N": [[5.746, 6.259, 2.112], [5.585, 0.638, 0.055], [4.815, 1.164, 8.23], [9.804, 6.327, 3.973], [7.732, 3.322, 5.794], [5.215, 9.911, 5.127], [0.822, 8.539, 3.347], [4.208, 4.498, 0.925], [7.291, 5.587, 4.394], [3.706, 3.542, 7.448], [6.429, 3.354, 8.527], [9.644, 3.465, 10.681], [8.321, 0.777, 9.605], [3.079, 8.193, 5.525], [0.223, 5.84, 9.511], [2.235, 3.366, 5.508], [6.982, 4.237, 0.475], [2.089, 1.171, 7.529]], "O": [[7.286, 0.949, 7.165], [7.667, 9.186, 5.912], [3.773, 5.649, 5.688], [7.912, 1.836, 1.161], [7.969, 7.716, 2.315], [3.725, 9.886, 7.337], [8.918, 4.018, 2.468], [0.548, 4.138, 3.371], [0.374, 1.129, 9.55], [9.071, 2.788, 7.806], [10.511, 2.845, 5.491], [1.38, 6.371, 4.838], [3.907, 2.558, 9.972], [1.86, 6.404, 7.393], [10.552, 8.158, 5.846], [3.327, 7.47, 2.761], [9.941, 7.874, 8.523], [2.987, 10.537, 3.571], [0.619, 8.361, 0.488], [2.878, 0.088, 9.906], [6.206, 3.671, 2.957], [5.536, 7.968, 6.999], [2.901, 5.356, 9.49], [3.995, 7.157, 0.221], [9.561, 10.503, 7.437], [1.238, 10.595, 1.686], [8.111, 5.468, 9.169], [8.054, 6.965, 6.986], [5.457, 5.56, 9.551], [3.923, 1.188, 5.557], [5.23, 3.612, 5.223], [2.9, 1.804, 1.726], [1.124, 3.826, 8.044], [1.145, 1.596, 3.7], [7.342, 10.159, 1.058], [5.269, 0.762, 3.043], [10.584, 5.599, 1.351], [6.253, 7.873, 4.185], [7.362, 9.312, 8.404], [9.635, 5.149, 6.671], [5.108, 8.966, 1.775], [9.696, 9.679, 1.867], [1.43, 3.825, 0.25], [7.598, 10.056, 3.507], [1.025, 9.486, 8.573]], "Si": [[1.582, 5.324, 8.583], [4.401, 8.885, 6.258], [10.143, 5.073, 2.832], [7.324, 0.732, 0.106], [9.369, 3.556, 6.336], [5.742, 4.592, 1.663], [1.525, 0.229, 8.923], [6.903, 6.773, 3.211], [4.122, 5.653, 10.492], [2.026, 0.798, 2.603], [3.814, 4.052, 5.815], [2.122, 2.86, 7.183], [6.651, 4.035, 4.524], [4.419, 0.286, 4.295], [0.183, 7.424, 4.449], [4.309, 0.872, 9.852], [8.392, 3.405, 1.021], [0.406, 9.196, 1.851], [4.785, 2.854, 8.513], [6.827, 4.692, 9.66], [8.201, 9.311, 2.188], [0.062, 4.639, 0.05], [2.534, 6.656, 5.906], [0.945, 3.024, 4.453], [3.686, 0.637, 7.088], [8.14, 10.751, 8.142], [4.534, 7.467, 1.738], [7.403, 2.546, 7.339], [7.12, 8.296, 7.161], [6.714, 9.335, 4.635]]}}, "structure_relaxed_by_dft": {"cubic_cell_side_angstrom": 10.834, "positions_angstrom": {"Al": [[5.561, 10.58, 1.649], [0.399, 7.858, 9.712], [2.979, 3.194, 0.657], [10.519, 9.078, 7.317], [9.354, 6.193, 8.26], [8.675, 6.172, 5.444], [2.603, 8.62, 3.778], [9.731, 2.015, 9.545]], "N": [[5.751, 6.268, 2.107], [5.585, 0.635, 0.055], [4.809, 1.17, 8.229], [9.8, 6.319, 3.966], [7.738, 3.313, 5.798], [5.222, 9.912, 5.13], [0.816, 8.544, 3.337], [4.195, 4.509, 0.93], [7.292, 5.589, 4.4], [3.691, 3.544, 7.456], [6.428, 3.352, 8.526], [9.646, 3.463, 10.687], [8.32, 0.778, 9.608], [3.072, 8.198, 5.523], [0.217, 5.844, 9.511], [2.234, 3.372, 5.509], [6.973, 4.23, 0.476], [2.083, 1.165, 7.526]], "O": [[7.281, 0.939, 7.167], [7.67, 9.177, 5.92], [3.776, 5.654, 5.691], [7.913, 1.836, 1.172], [7.972, 7.725, 2.316], [3.725, 9.884, 7.342], [8.907, 4.028, 2.467], [0.538, 4.12, 3.363], [0.371, 1.121, 9.556], [9.077, 2.776, 7.816], [10.524, 2.836, 5.507], [1.385, 6.372, 4.819], [3.905, 2.557, 9.981], [1.844, 6.402, 7.383], [10.545, 8.15, 5.835], [3.325, 7.457, 2.767], [9.946, 7.871, 8.505], [2.997, 10.526, 3.555], [0.627, 8.372, 0.466], [2.879, 0.083, 9.906], [6.189, 3.687, 2.968], [5.532, 7.968, 7.003], [2.896, 5.37, 9.478], [3.994, 7.167, 0.219], [9.567, 10.502, 7.443], [1.243, 10.6, 1.676], [8.113, 5.469, 9.172], [8.053, 6.955, 6.992], [5.449, 5.553, 9.553], [3.911, 1.183, 5.55], [5.236, 3.609, 5.254], [2.912, 1.807, 1.728], [1.11, 3.821, 8.047], [1.159, 1.588, 3.706], [7.335, 10.162, 1.066], [5.283, 0.766, 3.048], [10.594, 5.601, 1.349], [6.259, 7.881, 4.179], [7.367, 9.304, 8.414], [9.64, 5.144, 6.676], [5.103, 8.971, 1.787], [9.698, 9.687, 1.84], [1.435, 3.824, 0.232], [7.618, 10.061, 3.518], [1.027, 9.475, 8.574]], "Si": [[1.57, 5.326, 8.58], [4.397, 8.886, 6.258], [10.142, 5.072, 2.828], [7.323, 0.739, 0.11], [9.375, 3.546, 6.345], [5.735, 4.598, 1.662], [1.527, 0.228, 8.924], [6.908, 6.773, 3.21], [4.112, 5.66, 10.488], [2.034, 0.795, 2.6], [3.811, 4.057, 5.828], [2.109, 2.857, 7.183], [6.647, 4.041, 4.536], [4.425, 0.285, 4.294], [0.179, 7.419, 4.432], [4.311, 0.867, 9.848], [8.388, 3.407, 1.022], [0.408, 9.199, 1.835], [4.779, 2.86, 8.514], [6.825, 4.689, 9.658], [8.208, 9.32, 2.187], [0.063, 4.641, 0.048], [2.529, 6.658, 5.899], [0.948, 3.02, 4.454], [3.683, 0.636, 7.088], [8.143, 10.746, 8.146], [4.533, 7.469, 1.739], [7.4, 2.538, 7.345], [7.117, 8.287, 7.169], [6.721, 9.339, 4.638]]}}, "run_times": ["melt and quench on the learned potential PET-MAD-S 1.6 (with VASP's single points, to correct its pressure), 6 runs (98 to 101 atoms): 5,594 to 6,881 s each on 4 vCPUs (AMD EPYC).", "r²SCAN+rVV10 relaxation in VASP, 6 runs (98 to 101 atoms): 273 to 425 s each on 16 vCPUs (AMD EPYC).", "r²SCAN response to a field in VASP, 4 runs (98 to 101 atoms): 902 to 1,259 s each on 16 vCPUs (AMD EPYC).", "r²SCAN+rVV10 force constants in VASP, 4 runs (98 to 101 atoms): 376 to 1,197 s each on 16 vCPUs (AMD EPYC, Intel Xeon).", "r²SCAN+rVV10 elastic constants in VASP, 6 runs (98 to 101 atoms): 673 to 1,253 s each on 16 vCPUs (AMD EPYC).", "HSE06 levels in VASP, 4 runs (98 to 101 atoms): 85 to 159 s each on 16 vCPUs (AMD EPYC, Intel Xeon).", "r²SCAN optical spectrum in VASP, 4 runs (98 to 101 atoms): 557 to 696 s each on 16 vCPUs (AMD EPYC, Intel Xeon)."]}